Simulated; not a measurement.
{"formula": "MgMnHfS4", "space_group": "Imma", "property": "altermagnetism and spin splitting", "method": {"name": "r²SCAN", "program": "dft", "known_error": "Its classing of a given order agreed with a second analysis for all 137 antiferromagnets in our tests, so it is as sure as the calculated order and structure."}, "notes": ["The values leave out spin–orbit coupling.", "The remaining notes are on the crystal's structure and ground state.", "r²SCAN can choose the wrong magnetic order, or give one to a crystal that really has none."], "caution": "The crystal's structure or ground state is in some doubt; see the notes after the results.", "values": {"is_altermagnet": false, "largest_spin_moment_within_a_sphere_μB": 4.33, "best_other_order_less_best_altermagnet_meV_per_magnetic_atom": -9.0}, "structure": {"cell": {"a": 7.431, "b": 7.496, "c": 10.738}, "sites": [["Mg", "4e", 0, 0.25, 0.6403], ["Mn", "4c", 0.25, 0.25, 0.25], ["Hf", "4a", 0, 0, 0], ["S", "8h", 0, 0.0189, 0.2354], ["S", "8i", 0.2361, 0.25, 0.0016]], "relaxed_in": "r²SCAN", "starting_structure": "a calculated one from the Alexandria database"}, "ground_state": {"method": "r²SCAN", "program": "dft", "energy_above_hull_meV_per_atom": 44, "magnetic_order": "antiferromagnetic"}, "notes_on_the_results": {"notes": ["In the calculated order, spins are opposed in all of the Mn–Mn pairs at 3.72 Å. The real crystal's pattern can be another.", "It isn't an altermagnet, since a translation takes one spin's atoms to the other's, which makes the two spins' bands the same at every k-point. Of the orders that were searched, the best altermagnet lies 9 meV per Mn higher. That compares the best order of each sort on the structure and k-points of the search's rougher runs, and so leaves out what each gains by relaxing.", "The remaining notes are on the crystal's structure and ground state.", "Without a U, the gap in r²SCAN of a compound with moments on an open d shell can be several times too narrow."]}}